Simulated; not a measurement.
{"formula": "RuPt2", "space_group": "Immm", "property": "magnetic moments under pressure", "method": {"name": "r²SCAN, from cells of slightly less and more volume with the shape and atoms relaxed, at 0 K", "program": "dft", "known_error": "In our tests of r²SCAN on three strongly magnetic metals, the net moment's fall with pressure was within 12% of the measured one in two of them, but three times too small in YFe₂, and in 29 crystals whose d ln m/d ln V was 1 or more, another meta-GGA found no magnetic order in half, and typically differed by a factor of two in the rest."}, "notes": ["The values leave out spin–orbit coupling.", "The remaining notes are on the crystal's structure and ground state.", "The magnetic orders were compared without spin–orbit coupling, which is strong on Ru, and can change which is lowest.", "r²SCAN can give a metal moments that are too large, or that the real one lacks, and can choose the wrong order."], "caution": "The crystal's structure or ground state is in some doubt; see the notes after the results.", "values": {"log_moment_slope_with_log_volume": 5.58, "hydrostatic_bulk_modulus_GPa": 262}, "structure": {"cell": {"a": 2.745, "b": 3.907, "c": 8.263}, "sites": [["Ru", "2a", 0, 0, 0], ["Pt", "4i", 0, 0, 0.3362]], "relaxed_in": "r²SCAN", "starting_structure": "a calculated one, made by putting other elements into a structure from the Materials Project or the Crystallography Open Database and relaxing it with the learned potential PET-OMat"}, "ground_state": {"method": "r²SCAN", "program": "dft", "energy_above_hull_meV_per_atom": 46, "magnetic_order": "ferromagnetic"}, "notes_on_the_results": {"notes": ["With 2% less and more volume (steps of 0.02 in ln V), and the shape and atoms relaxed, in the same magnetic order, the pressure changes by +5.51 and −4.98 GPa, which is a bulk modulus of 262 GPa. Each 1% of volume changes a by 0.28%, b by 0.36% and c by 0.36%.", "The integral of the spin density's size, which is 0.52 μB per atom, changes by −12.14% when squeezed and by +10.17% when stretched, so d ln m/d ln V is 5.58. The net moment changes by −0.172 and +0.142 μB per formula unit.", "The remaining notes are on the crystal's structure and ground state.", "Another structure of this formula, one from Alexandria in space group I4/mmm, lies 18 meV per atom below the crystal."]}, "run_times": {"this_property": ["r²SCAN relaxation in a fixed cell, 8 runs (3 atoms, 4,608 k-points, spin-polarised): from 17 s (1 step) to 31 s (3 steps) on 16 vCPUs (AMD EPYC), summing to 3.0 min."]}}